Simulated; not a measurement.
{"formula": "LiAc2NpS6", "space_group": "P2_1/c", "property": "magnetic ordering temperature, exchange couplings and magnons", "method": {"name": "r²SCAN fit to collinear orders' energies, with a classical Monte Carlo", "program": "The DFT code and UppASD 6.0.2", "known_error": "Our tests had too few crystals with such spins to give its error."}, "notes": ["These values belong to the calculated collinear order, which may well not be the real one, and another order would have others.", "The couplings are from the energies of collinear orders, with the relaxed crystal held. 13 runs were made, in cells of up to 40 atoms. The k-meshes have 18 to 36 points.", "The Curie–Weiss temperature is much rougher than an ordering temperature, and can have the wrong sign where couplings compete.", "With the same couplings, quantum spins S would have mean-field and Curie–Weiss temperatures (S + 1)/S times as large as these classical ones.", "The remaining notes are on the crystal's structure and ground state.", "A partly filled 5f shell has several states in r²SCAN, and a calculation can end in one that is up to 0.1 eV per atom above the lowest, with another gap and another ranking of the magnetic orders.", "The ground state's moments on neptunium are the spins alone, without the orbital moments that spin–orbit coupling brings. The real moments on neptunium, and their order, may be quite different, or they may vanish.", "r²SCAN puts the filled 5f levels of neptunium too high and the empty ones too low, so the real gap may be much wider than r²SCAN's.", "With spin–orbit coupling a gap in r²SCAN is usually too narrow, so it needn't be nearer the real one than the gap without.", "r²SCAN can choose the wrong magnetic order, or give one to a crystal that really has none."], "caution": "Some of these results are doubtful; see the notes after them.", "values": {"neel_temperature_K": null}, "structure": {"cell": {"a": 6.775, "b": 7.518, "c": 11.72, "beta": 124}, "sites": [["Li", "2a", 0, 0, 0], ["Ac", "4e", 0.2191, 0.0912, 0.7497], ["Np", "2d", 0.5, 0, 0.5], ["S", "4e", 0.1347, 0.1837, 0.4493], ["S", "4e", 0.2681, 0.6962, 0.4457], ["S", "4e", 0.3528, 0.0266, 0.2459]], "relaxed_in": "r²SCAN", "starting_structure": "a calculated one from the Alexandria database"}, "ground_state": {"method": "r²SCAN", "program": "dft", "energy_above_hull_meV_per_atom": 66, "magnetic_order": "antiferromagnetic"}, "notes_on_the_results": {"notes": ["Because of the f moments of Np, none of the figures below is given as a value.", "They are fitted to E = −Σ J e·e over pairs of unit vectors, so a positive J favours parallel spins. There are 4 couplings, out to 7.5 Å, which take in those of longer bonds. Of the couplings, 1 is too small to tell from none, and taken as none. The fit misses the energies by 0.09 meV per spin, where those energies span 1.7 meV per spin. So large a misfit could hide weak couplings that matter, so the results are rough. The spins are Np 2.0 μB, by the orders' net moments. Spin–orbit coupling is left out, and the functional describes the f moments of Np badly, so what follows may be far from the truth.", "The chief couplings in meV, each with the first atom's number of such neighbours and how their spins lie: Np–Np +0.20 (2 at 6.77 Å, parallel), −0.32 (4 at 6.96 Å, opposed), +0.26 (2 at 7.52 Å, parallel).", "All of one atom's couplings add up to: Np +2.20 meV. In such a sum each counts as positive where it favours this order. In the model, parallel spins lie 1.3 meV per spin above this order, with the structure held.", "In the model this order is stable against every small turn, so no spiral, canting or other order lies lower.", "In a classical Monte Carlo (UppASD) it orders at 6.2 K, against 8.5 K in mean field. The Curie–Weiss temperature is −1.4 K for these classical spins.", "Magnons, by UppASD's linear spin-wave theory without anisotropy: their band is 3.1 meV wide, and long waves travel at 1.2 km/s in the fastest direction and 0.56 in the slowest."]}, "run_times": {"this_property": ["r²SCAN single point, 13 runs (spin-polarised): from 83 s (20 atoms, 36 k-points) to 5.5 min (40 atoms, 24 k-points) on 16 vCPUs (Intel Xeon), summing to 46 min.", "UppASD, classical Heisenberg Monte Carlo temperature scan with the model's ground state and spin waves (2 spins and 8 couplings per cell, supercells of some thousands of spins): 18 s on 16 vCPUs (AMD EPYC).", "Together these used 12 vCPU-hours."]}}